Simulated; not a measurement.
{"formula": "NaCu2TeCl8", "space_group": "P-1", "property": "Bader charges", "method": {"name": "r²SCAN+U+rVV10 (U = 3 eV on Cu), with Bader's analysis of the density", "program": "our DFT code", "known_error": "In our tests on over 100 crystals, our DFT code's and VASP's mean charges of an element differed by 0.01 e in the median, and by about 0.3 e at most, in perchlorates, where our DFT code's match a calculation with all the electrons."}, "notes": ["Sites are numbered by element in the order of the structure's list, and are given only where an element's atoms differ by 0.05 e or more.", "A Bader charge is not an oxidation state: in a salt it's usually smaller, and in an alloy it also counts how the atoms share the space.", "Our own script averages the atoms' charges, and gives any maximum of the density on a bond between two like atoms of a non-metal or metalloid to those atoms.", "The values leave out spin–orbit coupling.", "The remaining notes are on the crystal's structure and ground state.", "In our tests on five chlorides and bromides, the gap in r²SCAN with a U was up to 1.5 eV too narrow.", "r²SCAN+U+rVV10 can choose the wrong magnetic order, or give one to a crystal that really has none."], "caution": "The crystal's structure or ground state is in some doubt; see the notes after the results.", "structure": {"cell": {"a": 6.199, "b": 6.4, "c": 7.986, "alpha": 108.82, "beta": 89.42, "gamma": 102.82}, "sites": [["Na", "1a", 0, 0, 0], ["Cu", "2i", 0.5318, 0.3476, 0.8228], ["Te", "1b", 0, 0, 0.5], ["Cl", "2i", 0.102, 0.7352, 0.2028], ["Cl", "2i", 0.1155, 0.7735, 0.6737], ["Cl", "2i", 0.3937, 0.2532, 0.5418], ["Cl", "2i", 0.4342, 0.2692, 0.0688]], "relaxed_in": "r²SCAN+U+rVV10 (U = 3 eV on Cu)", "starting_structure": "a calculated one from the Alexandria database"}, "values": {"mean_charges_e": {"Na": 0.89, "Cu": 0.83, "Te": 1.83, "Cl": -0.55}, "charges_of_unlike_sites_e": {"Cl1": -0.57, "Cl2": -0.56, "Cl3": -0.49, "Cl4": -0.56}, "mean_basin_volumes_Å3": {"Na": 9.3, "Cu": 13.8, "Te": 17.2, "Cl": 29.7}}, "ground_state": {"method": "r²SCAN+U+rVV10", "program": "our DFT code", "energy_above_hull_meV_per_atom": 44, "magnetic_order": "ferromagnetic", "kind_of_order_is_decided_in_this_method": false}, "notes_on_the_results": {"notes": ["The remaining notes are on the crystal's structure and ground state.", "The crystal's relaxation moved far from the starting structure.", "The crystal's strongest bonds, judged by their lengths, formed layers before its relaxation, and now form a three-dimensional network.", "The magnetic order is undecided, since the lowest states are too close to rank with confidence.", "The gap depends on the order: in r²SCAN+U+rVV10 and on the same k-points, another state, with opposed spins and no net moment, has a gap that is 0.11 eV wider."]}, "run_times": {"this_property": ["Our DFT code, r²SCAN+U+rVV10 single point with Bader charges (12 atoms, 144 k-points, spin-polarised): 61 s on 16 vCPUs (Intel Xeon)."]}}